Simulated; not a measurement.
{"reaction": "InMe2(NEtMe) → InHMe2 + MeN=CHMe", "what": "β-Hydride elimination from NEtMe in (ethylmethylamido)dimethylindium, in the gas", "ligands": {"Me": "methyl", "NEtMe": "ethylmethylamido"}, "about": "Each species is calculated as one uncharged molecule in vacuum, in its lowest form found, whatever its form in a real solid, liquid or vapour. Molecules are chosen to fill series, and some have never been made.", "series": ["β-Hydride elimination from NEtMe in MMe2(NEtMe), in the gas", "β-Hydride elimination from X in InMe2X, in the gas", "β-Hydride elimination from NEtMe in In(NEtMe)Z2, in the gas"], "method": {"program": "The DFT code, in Gaussian basis sets, with all electrons and scalar relativity (X2C).", "structures": "Shapes, conformers and spins were searched with the learned potential OrbMol-v2. The lowest few of each spin were then relaxed in PBE0-D3(BJ), which also gave the harmonic vibrations. That used x2c-TZVPPall on C and H, and the energies' basis on other atoms.", "energies": "Single points on those structures, each with a search for lower electronic states, in x2c-TZVPPall (quadruple zeta from K on) with added diffuse functions, and with no counterpoise correction. Open shells are unrestricted, and so is a singlet where that lowers it. Each species has the spin that is lowest in ωB97M-V, which is the main method. ωB97M(2) is a double hybrid.", "CCSD(T)": "On restricted Hartree–Fock orbitals, in x2c-TZVPPall, plus MP2's change on going to x2c-QZVPPall with added diffuse functions. Hf to Hg instead have cc-pwCVTZ-PP and cc-pwCVQZ-PP, with core potentials. The valence is correlated, with any shells just under it, and the rest is frozen. It isn't extrapolated to a complete basis.", "thermal_terms": "An ideal gas at 1 bar, of rigid rotors with PBE0-D3(BJ)'s unscaled harmonic vibrations. The entropy of modes under about 100 cm⁻¹ is damped by Grimme's formula. Only one conformer counts, so entropies and free energies of floppy molecules are rough. All the methods share these terms, and the spin–orbit shift.", "charges_and_bond_orders": "Intrinsic charges and spin populations come from the DFT code's own form of intrinsic atomic orbitals, and bond orders are Wiberg–Mayer indices in similar orbitals.", "spin_orbit_coupling": "Its shift is that of self-consistent two-component PBE0, in a triple-zeta basis with spin–orbit core potentials on heavy atoms. A light degenerate radical has its first-order lowering instead, and a free F, Cl or Br atom has its hydride's shift plus that lowering (an atom's from the DFT code's built-in PBE atom)."}, "check_against_measurements": "This kind of step is unchecked, as the check had no such case. On 16 measured enthalpies of reductive elimination (of H2, CH4, SiH4 or a halogen, mostly from groups 13 and 14), ωB97M-V is off by a mean of 11 kJ/mol (3.7%), and passes the marks that were set beforehand.", "check_of_the_search": "Of 139 random reactions that were searched again, with 2.5 times the effort and other random starts, 0 of 263 species and 2 of 32 saddles came out over 4 kJ/mol lower. The largest fall in a barrier was 41 kJ/mol (13%). The reaction enthalpies moved by a mean of 0.1 kJ/mol (0.04%). That leaves out 1 whose repeat hadn't ended.", "products_less_reactants": {"enthalpy_at_298_K_kJ_per_mol": {"ωB97M-V": 89.0, "PBE0-D3(BJ)": 97.2, "r²SCAN-D4": 93.2, "ωB97M(2)": 95.6, "CCSD(T)": 96.2}, "agreement": "The 5 values agree on its sign. They span 8 kJ/mol, or 9% of ωB97M-V's.", "its_parts_kJ_per_mol": {"ωB97M-V electronic energy": 109.5, "spin–orbit shift": -0.2, "PBE0-D3(BJ) zero-point energy": -21.3, "heating to 298 K": 1.1}, "PBE0-D3(BJ)_entropy_at_298_K_J_per_mol_K": 165, "ωB97M-V_Gibbs_energy_at_1_bar_kJ_per_mol": {"298 K": 40, "500 K": 4, "700 K": -33}, "D3(BJ)_dispersion's_part_of_PBE0's_value_kJ_per_mol": 13.9}, "barrier": {"path": "One step, in the reactant's spin, in which a hydrogen moves from the ligand's β carbon to the centre, through a four-membered ring. No other mechanism was searched, and one may be faster.", "search": "It's the lowest found in 16 tries with the learned potential OrbMol-v2, refined in PBE0-D3(BJ). Only the potential's own saddle, which lies close by, was followed downhill to both sides.", "check_against_measurements": "This reaction counts as unchecked, as the check had too few cases like it. A check on 9 measured activation energies (of β-hydride elimination from alkyls of B, Al and Ga, and of the decay of SiH4, Si2H6 and GeH4) missed its marks, as only 5 gave a saddle in PBE0. With ωB97M-V added for such saddles, 9 of the same cases give one, and ωB97M-V is off by a mean of 10 kJ/mol (6.3%), and most on Si2H6, whose saddle lies under its products. Its changes between like molecules are 83% off, and too few are clear for a verdict.", "from_the_separate_reactants_to_the_saddle_without_tunnelling": {"enthalpy_at_298_K_kJ_per_mol": {"ωB97M-V": 130.8, "PBE0-D3(BJ)": 127.1, "r²SCAN-D4": 113.6, "ωB97M(2)": 133.4, "CCSD(T)": 132.5}, "agreement": "The 5 values agree on its sign. They span 20 kJ/mol, or 15% of ωB97M-V's.", "its_parts_kJ_per_mol": {"ωB97M-V electronic energy": 146.4, "spin–orbit shift": 0.1, "PBE0-D3(BJ) zero-point energy": -14.0, "heating to 298 K": -1.6}, "PBE0-D3(BJ)_entropy_at_298_K_J_per_mol_K": -14, "ωB97M-V_Gibbs_energy_at_1_bar_kJ_per_mol": {"298 K": 135, "500 K": 136, "700 K": 137}, "D3(BJ)_dispersion's_part_of_PBE0's_value_kJ_per_mol": -2.1}, "saddle_in_PBE0-D3(BJ)": {"imaginary_wavenumber_cm⁻¹": 756, "breaking": [{"bond": "C–H", "length_Å": 1.648, "order": 0.33}, {"bond": "In–N", "length_Å": 2.288, "order": 0.44}], "forming": [{"bond": "In–H", "length_Å": 1.93, "order": 0.46}], "moving_hydrogen's_intrinsic_charge_e": -0.17, "centre's_intrinsic_charge_e": 0.9, "atoms_Å": "In 0.000 0.000 0.000; C -0.210 -1.818 1.116; H -0.955 -1.699 1.903; H -0.512 -2.641 0.469; H 0.748 -2.060 1.577; C -1.199 1.628 -0.717; H -0.798 2.000 -1.658; H -1.191 2.435 0.017; H -2.226 1.302 -0.873; C 3.558 0.724 -1.129; C 2.520 0.237 -0.163; N 1.914 1.010 0.742; C 1.949 2.438 0.502; H 3.820 -0.061 -1.837; H 3.230 1.602 -1.681; H 4.455 0.996 -0.563; H 2.661 -0.794 0.158; H 1.418 -0.262 -1.282; H 2.972 2.830 0.530; H 1.513 2.734 -0.464; H 1.383 2.942 1.285"}}, "rates": {"method": "Transition-state theory for this one path, with no tunnelling or recrossing. It's capped where the step or its reverse would outrun the collisions of hard spheres 5 Å across. It's the forward rate alone, in the high-pressure limit, so a small molecule at a reactor's pressure can be far slower, and a surface far faster. The rates aren't checked against measurements, and an error of 10 kJ/mol changes one 8-fold at 300 °C. The methods share their entropies, whose error can be tenfold too, and isn't in the spread.", "200 °C": {"log10_of_the_rate_per_s": {"ωB97M-V": -2.0, "PBE0-D3(BJ)": -1.6, "r²SCAN-D4": -0.1, "ωB97M(2)": -2.3, "CCSD(T)": -2.2}, "spread_across_methods_in_powers_of_ten": 2.2, "in_ωB97M-V": {"set_by": "the saddle", "ΔH_kJ_per_mol": 131, "log10_of_the_prefactor_of_exp(−ΔH/RT)_per_s": 12.4}}, "300 °C": {"log10_of_the_rate_per_s": {"ωB97M-V": 0.6, "PBE0-D3(BJ)": 1.0, "r²SCAN-D4": 2.2, "ωB97M(2)": 0.4, "CCSD(T)": 0.5}, "spread_across_methods_in_powers_of_ten": 1.8, "in_ωB97M-V": {"set_by": "the saddle", "ΔH_kJ_per_mol": 131, "log10_of_the_prefactor_of_exp(−ΔH/RT)_per_s": 12.5}}, "400 °C": {"log10_of_the_rate_per_s": {"ωB97M-V": 2.5, "PBE0-D3(BJ)": 2.8, "r²SCAN-D4": 3.8, "ωB97M(2)": 2.3, "CCSD(T)": 2.4}, "spread_across_methods_in_powers_of_ten": 1.5, "in_ωB97M-V": {"set_by": "the saddle", "ΔH_kJ_per_mol": 130, "log10_of_the_prefactor_of_exp(−ΔH/RT)_per_s": 12.6}}}, "species": [{"species": "InMe2(NEtMe)", "name": "(ethylmethylamido)dimethylindium", "formula": "C5H14InN", "spin": "singlet", "starts_relaxed": {"by the learned potential": 32, "by DFT, until clearly higher": 2}, "in_PBE0-D3(BJ)": {"bonds_to_the_centre": [{"ligand": "Me", "count": 2, "distances_Å": {"In–C": 2.149}, "bond_order": 0.86, "relaxed_force_constant_N_per_m": 194, "ligand's_intrinsic_charge_e": -0.31}, {"ligand": "NEtMe", "count": 1, "distances_Å": {"In–N": 2.036}, "bond_order": 0.92, "relaxed_force_constant_N_per_m": 271, "ligand's_intrinsic_charge_e": -0.36}], "angles_degrees": {"C–In–C": [134], "C–In–N": [113]}, "centre's_charge_e": {"intrinsic": 0.97, "Bader": 1.32}, "dipole_moment_D": 0.77, "highest_filled_level_eV": -5.63, "orbital_gap_eV": 5.05, "zero_point_energy_kJ_per_mol": 473.7, "entropy_at_298_K_J_per_mol_K": 466, "strongest_harmonic_infrared_bands_[cm⁻¹,km/mol]": [[734, 70], [1033, 85], [1246, 53], [2950, 87], [2958, 149]], "atoms_Å": "In 0.000 0.000 0.000; C 0.039 -2.126 0.309; H -0.848 -2.470 0.839; H 0.092 -2.637 -0.653; H 0.923 -2.399 0.887; C -1.434 1.543 0.426; H -1.718 2.048 -0.499; H -0.992 2.284 1.093; H -2.330 1.138 0.894; C 4.023 0.006 -0.407; C 2.783 -0.155 -1.279; N 1.677 0.697 -0.919; C 1.888 2.086 -1.228; H 4.817 -0.670 -0.733; H 4.416 1.023 -0.451; H 3.787 -0.218 0.636; H 2.456 -1.199 -1.229; H 3.066 0.025 -2.330; H 2.710 2.541 -0.657; H 2.123 2.232 -2.294; H 0.990 2.669 -1.010"}}, {"species": "InHMe2", "name": "hydridodimethylindium", "formula": "C2H7In", "spin": "singlet", "starts_relaxed": {"by the learned potential": 16, "by DFT, until clearly higher": 1}, "in_PBE0-D3(BJ)": {"bonds_to_the_centre": [{"ligand": "H", "count": 1, "distances_Å": {"In–H": 1.738}, "bond_order": 0.9, "relaxed_force_constant_N_per_m": 178, "ligand's_intrinsic_charge_e": -0.2}, {"ligand": "Me", "count": 2, "distances_Å": {"In–C": 2.158}, "bond_order": 0.87, "relaxed_force_constant_N_per_m": 190, "ligand's_intrinsic_charge_e": -0.33}], "angles_degrees": {"C–In–C": [120], "C–In–H": [119, 121]}, "centre's_charge_e": {"intrinsic": 0.86, "Bader": 1.19}, "dipole_moment_D": 0.58, "highest_filled_level_eV": -7.2, "orbital_gap_eV": 5.99, "zero_point_energy_kJ_per_mol": 199.5, "entropy_at_298_K_J_per_mol_K": 337, "strongest_harmonic_infrared_bands_[cm⁻¹,km/mol]": [[330, 43], [450, 137], [707, 136], [740, 63], [1764, 290]], "atoms_Å": "In 0.000 0.000 0.000; H -0.787 -0.810 -1.321; C -1.087 1.377 1.258; H -1.017 1.059 2.300; H -0.637 2.370 1.189; H -2.137 1.447 0.980; C 2.093 -0.374 0.373; H 2.431 0.105 1.291; H 2.689 0.008 -0.460; H 2.279 -1.447 0.442"}}, {"species": "MeN=CHMe", "name": "N-methylethanimine", "formula": "C3H7N", "smiles": "CC=NC", "spin": "singlet"}], "run_times": ["search over shapes, conformers and spins, with the learned potential OrbMol-v2, 3 runs (10 to 21 atoms): 20 to 162 s each on 4 vCPUs (AMD EPYC).", "PBE0-D3(BJ) relaxations and vibrations, in the DFT code (21 atoms): 305 s on 8 vCPUs (AMD EPYC).", "single points in four functionals, with PBE0's charges and bond orders, in the DFT code, 2 runs (21 atoms): 138 to 187 s each on 8 vCPUs (AMD EPYC).", "PBE0-D3(BJ) relaxations and vibrations, in the DFT code, 2 runs (10 to 11 atoms): 15 to 87 s each on 4 vCPUs (AMD EPYC).", "single points in four functionals, with PBE0's charges and bond orders, in the DFT code, 2 runs (10 to 11 atoms): 34 to 69 s each on 4 vCPUs (AMD EPYC).", "PBE0 single points without and with spin–orbit coupling, in the DFT code, 2 runs (21 atoms): 17 to 18 s each on 8 vCPUs (AMD EPYC).", "CCSD(T) in a triple-zeta basis, and MP2 in a quadruple-zeta one, in the DFT code, 2 runs (21 atoms): 330 to 332 s each on 32 vCPUs (AMD EPYC).", "PBE0 single points without and with spin–orbit coupling, in the DFT code, 2 runs (10 to 11 atoms): 4 to 8 s each on 4 vCPUs (AMD EPYC).", "CCSD(T) in a triple-zeta basis, and MP2 in a quadruple-zeta one, in the DFT code, 2 runs (10 to 11 atoms): 12 to 32 s each on 8 vCPUs (AMD EPYC).", "search for the saddle point, with the learned potential OrbMol-v2 (21 atoms): 296 s on 4 vCPUs (AMD EPYC).", "PBE0-D3(BJ) saddle search and vibrations, in the DFT code (21 atoms): 158 s on 8 vCPUs (AMD EPYC)."]}